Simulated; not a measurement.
{"material": "amorphous Si₆₇B₂₁Zr₁₂ oxynitride with 9% N", "family": "silicate glasses and oxynitrides", "design": {"base": "Si", "second": "B", "second_percent": 21, "third": "Zr", "third_percent": 12, "fourth": null, "fourth_percent": 0, "nitrogen": 9}, "nominal_atomic_percent": {"B": 7.46, "N": 5.8, "O": 58.65, "Si": 23.81, "Zr": 4.27}, "method": "One cell of this glass, which learned potentials quenched from the melt and DFT then relaxed. One cell's values scatter about the glass's. Springs kept the hot anions from pairing. So fast a quench leaves more disorder than a real glass has, and the composition may really crystallise or unmix. VASP then calculated the cells in r²SCAN+rVV10 at one k-point, without spin. A cell counts as relaxed if no force is over 0.15 eV/Å. A learned potential proposes how the ions follow a strain or a field, and directions in which it slides are pinned. That can leave one cell's modulus a fifth too high. The moduli are Voigt's averages, an upper bound. Neighbours are counted within 1.32 times the cation's usual distance to its three nearest anions, and their means are over the cations. The mean bond length averages each kind of bond's median. The formation energy is from the elements' crystals and molecules, whose runs had their own cutoff and k-meshes, with no correction. The electrons' responses are plain r²SCAN's. The spectrum is of independent electrons on a finer mesh, with the empty bands raised by HSE06's shift. Tauc's line is fitted where α is 30,000 to 200,000 per cm, and no gap is given where it ends well below the cells' lowest transitions. The index is at 633 nm, from ε∞ in a finite field, with that spectrum's dispersion.", "check_against_measurements": {"summary": "Against measurements on dense films and bulk glasses of oxides and oxynitrides, this method's mean error, and its root-mean-square error in a change, were: density 1% low and 5% (45 cases); Young's modulus 18% low and 21% (29 cases); index 1% high and 3% (34 cases); dielectric constant κ 3% low and 37% (76 cases); Tauc gap 13% low and 23% (31 cases, and 1 with no value). Over amorphous materials of all sorts, they were 1% high and 2% for 50 bond lengths, and 1% high and 13% for 53 coordination numbers. No formation energy or thermal conductivity was compared.", "properties": {"density": {"bar": "met", "least_change_taken_as_resolved": "12%"}, "Young's modulus": {"bar": "missed, with an error in a change of 21% (23% among films), against a bar of 11% and 64% for predicting no change", "least_change_taken_as_resolved": "26%"}, "refractive index": {"bar": "missed, with an error in a change of 4.1% among films, against a bar of 3.5% and 19% for predicting no change", "least_change_taken_as_resolved": "7%"}, "dielectric constant κ": {"bar": "missed, with an error in a change of 37% (45% among films), against a bar of 15% and 90% for predicting no change", "least_change_taken_as_resolved": "57%"}, "Tauc gap": {"bar": "missed, with an error in a change of 23%, against a bar of 9% and 39% for predicting no change", "least_change_taken_as_resolved": "26%"}, "mean bond length": {"bar": "missed, with an error in a change of 2.7% among films, against a bar of 2% and 22% for predicting no change", "least_change_taken_as_resolved": "4%"}, "mean coordination number": {"bar": "missed, with an error in a change of 13% (15% among films), against a bar of 10% and 69% for predicting no change", "least_change_taken_as_resolved": "17%"}}}, "caution": "Some of these results are doubtful; see the notes after them.", "atoms_in_the_cell": {"B": 6, "N": 6, "O": 58, "Si": 24, "Zr": 5}, "density_g_per_cm3": 2.539, "youngs_modulus_gpa": 57.965, "mean_coordination": 3.943, "mean_bond_length_angstrom": 1.676, "formation_energy_ev_per_atom": -2.766, "static_dielectric_constant": 4.933, "refractive_index": 1.586, "tauc_gap_ev": 5.859, "bulk_modulus_gpa": 36.344, "shear_modulus_gpa": 23.483, "electronic_dielectric_constant": 2.473, "hse06_gap_between_levels_at_gamma_ev": 5.492, "failures": [], "structure_from_the_learned_potential": {"cubic_cell_side_angstrom": 11.272, "positions_angstrom": {"B": [[0.227, 0.251, 6.229], [3.773, 4.974, 2.944], [7.103, 10.768, 4.144], [0.178, 7.136, 8.63], [4.329, 2.02, 5.267], [4.828, 10.096, 5.209]], "N": [[5.948, 11.076, 0.952], [3.731, 4.377, 1.565], [3.352, 4.906, 8.788], [10.546, 7.969, 8.237], [0.807, 11.053, 7.326], [4.988, 8.861, 10.993]], "O": [[8.73, 4.097, 3.809], [7.065, 7.205, 10.247], [1.54, 2.376, 4.068], [9.498, 10.755, 1.338], [5.567, 2.484, 0.575], [6.315, 4.807, 1.736], [9.237, 9.493, 6.83], [7.337, 1.957, 7.355], [3.346, 1.89, 6.212], [7.717, 9.256, 0.374], [6.294, 7.419, 1.556], [4.104, 1.637, 3.962], [8.869, 0.334, 8.745], [9.505, 6.858, 5.822], [7.996, 0.141, 4.912], [9.82, 1.92, 2.831], [3.35, 10.978, 0.112], [10.737, 10.039, 10.299], [4.576, 6.055, 3.177], [10.514, 4.514, 2.01], [7.917, 1.026, 0.375], [5.864, 5.932, 8.317], [1.329, 3.86, 0.144], [7.055, 6.408, 3.832], [8.486, 3.372, 1.132], [7.93, 7.325, 7.703], [7.694, 10.621, 2.84], [1.659, 8.554, 3.264], [5.929, 10.158, 4.371], [10.453, 2.306, 10.994], [2.563, 1.491, 1.83], [5.364, 4.635, 10.533], [5.323, 3.45, 8.008], [5.541, 2.597, 5.512], [6.322, 0.974, 9.644], [3.181, 1.538, 8.683], [0.839, 10.907, 1.166], [8.2, 2.703, 9.761], [1.063, 6.302, 8.989], [4.679, 10.831, 6.311], [1.512, 1.371, 10.67], [2.224, 11.062, 3.794], [10.831, 0.704, 5.269], [3.885, 9.602, 2.208], [7.24, 4.404, 6.351], [2.606, 6.143, 11.085], [1.521, 5.715, 2.038], [0.8, 3.164, 8.934], [5.711, 8.539, 8.438], [3.604, 10.081, 8.849], [11.068, 8.61, 1.281], [3.789, 9.254, 4.791], [0.445, 4.789, 4.262], [10.794, 6.96, 3.201], [3.347, 7.605, 9.103], [10.531, 9.604, 3.676], [1.736, 3.984, 6.245], [3.069, 4.494, 3.999]], "Si": [[2.652, 6.234, 9.492], [6.516, 8.168, 0.15], [5.235, 4.065, 0.774], [6.375, 3.122, 6.786], [9.395, 3.441, 2.501], [4.532, 10.119, 0.812], [7.689, 1.431, 8.821], [2.884, 9.582, 3.487], [7.741, 10.668, 1.187], [8.874, 2.406, 11.195], [2.283, 4.946, 0.842], [1.713, 3.882, 4.668], [6.674, 7.265, 8.67], [0.155, 5.521, 2.864], [9.299, 7.894, 7.032], [2.069, 0.536, 0.626], [5.015, 4.736, 8.957], [6.21, 1.143, 11.261], [0.674, 2.722, 10.465], [6.082, 6.194, 2.575], [10.82, 10.07, 0.623], [0.067, 8.462, 2.89], [4.399, 8.816, 9.367], [2.596, 1.331, 3.432]], "Zr": [[9.616, 0.113, 3.671], [10.314, 10.28, 8.37], [3.079, 0.079, 7.47], [8.236, 5.492, 5.065], [2.527, 3.226, 7.877]]}}, "structure_relaxed_by_dft": {"cubic_cell_side_angstrom": 11.301, "positions_angstrom": {"B": [[0.236, 0.273, 6.228], [3.785, 4.98, 2.948], [7.136, 10.797, 4.163], [0.177, 7.15, 8.658], [4.334, 2.009, 5.296], [4.841, 10.132, 5.222]], "N": [[5.959, 11.114, 0.967], [3.741, 4.388, 1.566], [3.36, 4.91, 8.797], [10.565, 7.982, 8.269], [0.811, 11.117, 7.342], [5.001, 8.9, 11.023]], "O": [[8.748, 4.103, 3.814], [7.069, 7.231, 10.278], [1.548, 2.383, 4.081], [9.529, 10.78, 1.338], [5.59, 2.502, 0.568], [6.334, 4.832, 1.727], [9.288, 9.524, 6.846], [7.355, 1.951, 7.387], [3.341, 1.885, 6.239], [7.726, 9.288, 0.383], [6.305, 7.451, 1.567], [4.103, 1.633, 3.989], [8.89, 0.33, 8.787], [9.521, 6.881, 5.844], [8.045, 0.133, 4.923], [9.856, 1.927, 2.82], [3.36, 11.026, 0.111], [10.78, 10.069, 10.323], [4.596, 6.06, 3.182], [10.532, 4.531, 2.015], [7.937, 1.029, 0.393], [5.885, 5.948, 8.344], [1.325, 3.867, 0.146], [7.079, 6.412, 3.839], [8.503, 3.382, 1.136], [7.956, 7.372, 7.744], [7.718, 10.664, 2.845], [1.667, 8.574, 3.276], [5.955, 10.199, 4.396], [10.474, 2.319, 11.025], [2.568, 1.499, 1.834], [5.366, 4.649, 10.554], [5.351, 3.46, 8.032], [5.551, 2.577, 5.549], [6.34, 0.964, 9.684], [3.197, 1.553, 8.725], [0.841, 10.946, 1.166], [8.209, 2.697, 9.798], [1.078, 6.331, 9.019], [4.676, 10.864, 6.328], [1.51, 1.381, 10.699], [2.223, 11.09, 3.787], [10.869, 0.708, 5.255], [3.883, 9.635, 2.202], [7.26, 4.402, 6.364], [2.62, 6.141, 11.109], [1.52, 5.722, 2.036], [0.793, 3.171, 8.958], [5.723, 8.565, 8.465], [3.595, 10.096, 8.879], [11.111, 8.638, 1.284], [3.803, 9.291, 4.787], [0.444, 4.796, 4.265], [10.83, 6.976, 3.207], [3.376, 7.611, 9.139], [10.562, 9.623, 3.683], [1.743, 3.994, 6.259], [3.074, 4.5, 4.002]], "Si": [[2.665, 6.241, 9.513], [6.527, 8.197, 0.156], [5.248, 4.084, 0.77], [6.396, 3.117, 6.81], [9.418, 3.45, 2.502], [4.539, 10.159, 0.811], [7.704, 1.422, 8.855], [2.89, 9.61, 3.487], [7.76, 10.704, 1.192], [8.893, 2.407, 11.232], [2.29, 4.948, 0.846], [1.72, 3.895, 4.675], [6.688, 7.289, 8.697], [0.156, 5.533, 2.866], [9.328, 7.92, 7.062], [2.073, 0.547, 0.625], [5.028, 4.749, 8.974], [6.222, 1.148, 0.002], [0.668, 2.731, 10.496], [6.1, 6.213, 2.575], [10.855, 10.098, 0.621], [0.076, 8.479, 2.895], [4.411, 8.838, 9.399], [2.598, 1.335, 3.438]], "Zr": [[9.653, 0.108, 3.657], [10.351, 10.321, 8.387], [3.085, 0.083, 7.512], [8.262, 5.5, 5.081], [2.52, 3.227, 7.897]]}}, "notes_on_the_results": {"known_limit": "Over the 6 cells of amorphous Si₆₇B₂₁Zr₁₂ oxynitride with 9% N, 3 of the 45 B atoms have only two neighbours. The learned potential's fast quench often leaves such atoms, so boron's coordination here, and the properties that depend on it, needn't be a real glass's."}, "run_times": ["melt and quench on the learned potential PET-MAD-S 1.6 (with VASP's single points, to correct its pressure), 6 runs (96 to 101 atoms): 3,104 to 10,580 s each on 4 vCPUs (AMD EPYC, Intel Xeon).", "r²SCAN+rVV10 relaxation in VASP, 6 runs (96 to 101 atoms): 316 to 653 s each on 16 vCPUs (AMD EPYC, Intel Xeon).", "r²SCAN response to a field in VASP, 4 runs (96 to 101 atoms): 982 to 2,664 s each on 16 vCPUs (AMD EPYC, Intel Xeon).", "r²SCAN+rVV10 force constants in VASP, 4 runs (96 to 101 atoms): 621 to 698 s each on 16 vCPUs (AMD EPYC).", "r²SCAN+rVV10 elastic constants in VASP, 6 runs (96 to 101 atoms): 832 to 1,410 s each on 16 vCPUs (AMD EPYC, Intel Xeon).", "HSE06 levels in VASP, 4 runs (96 to 101 atoms): 186 to 265 s each on 16 vCPUs (AMD EPYC, Intel Xeon).", "r²SCAN optical spectrum in VASP, 4 runs (96 to 101 atoms): 452 to 648 s each on 16 vCPUs (AMD EPYC).", "r²SCAN response to a field in VASP (again, by damped steps, as the Born charges had missed their sum rule), 3 runs (96 to 101 atoms): 2,540 to 6,896 s each on 16 vCPUs (AMD EPYC)."]}